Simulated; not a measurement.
{"formula": "Nd2AlO3N", "space_group": "I4mm", "property": "infrared spectrum", "method": {"name": "r²SCAN, from the harmonic vibrations at Γ and the Born charges", "program": "our DFT code", "known_error": "In our tests of r²SCAN on 200 measured infrared and Raman lines of 41 crystals, half of the frequencies were within 1.6% and nine in ten within 7%, soft ones worst, but no intensity was compared with a measurement; none of those tests used our PAW files with 4f in the core."}, "notes": ["By symmetry, the optical modes are B1, seen in Raman spectra alone; and 5A1 + 6E, seen in both Raman and infrared spectra.", "Only a few kinds of bond are examined in naming a mode's motion, so it may also stretch others.", "The lines are at their harmonic, transverse frequencies. Stability away from Γ wasn't calculated. Intensities are areas, averaged over directions and for a mole of the formula as it's written. A relative one has the largest as 100, and is null where symmetry forbids the line. Brackets give the direction of the field that is absorbed. Only the main shares of the kinetic energy are given.", "The remaining notes are on the crystal's structure and ground state.", "Nd is calculated as trivalent, with its 4f electrons held in the core, so their moment and levels are left out. Its PAW file is pslibrary's, regenerated with an added f projector that was set by agreement with VASP.", "The gap in r²SCAN is typically 20 to 30% too narrow, by our tests."], "values": {"infrared_active_lines": 11, "strongest_line_cm-1": 191, "its_intensity_km_per_mol": 2365, "total_intensity_km_per_mol": 7693, "highest_polar_longitudinal_frequency_cm-1": 751, "lines": [{"frequency_cm-1": 110, "symmetry": "E (⊥ c)", "relative_intensity": 0, "raman_active": true, "kinetic_energy": "Nd 99%"}, {"frequency_cm-1": 191, "symmetry": "E (⊥ c)", "relative_intensity": 100, "raman_active": true, "kinetic_energy": "O 44%, N 22%, Nd 21%"}, {"frequency_cm-1": 217, "symmetry": "A1 (∥ c)", "relative_intensity": 5, "raman_active": true, "kinetic_energy": "Nd 91%"}, {"frequency_cm-1": 251, "symmetry": "A1 (∥ c)", "relative_intensity": 24, "raman_active": true, "kinetic_energy": "O 36%, Nd 30%, Al 29%"}, {"frequency_cm-1": 288, "symmetry": "A1 (∥ c)", "relative_intensity": 79, "raman_active": true, "kinetic_energy": "O 48%, Al 48%", "motion": "stretches Al–O"}, {"frequency_cm-1": 304, "symmetry": "E (⊥ c)", "relative_intensity": 0, "raman_active": true, "kinetic_energy": "O 85%"}, {"frequency_cm-1": 320, "symmetry": "E (⊥ c)", "relative_intensity": 5, "raman_active": true, "kinetic_energy": "N 68%, O 31%"}, {"frequency_cm-1": 349, "symmetry": "B1", "relative_intensity": null, "raman_active": true, "kinetic_energy": "O 100%"}, {"frequency_cm-1": 454, "symmetry": "E (⊥ c)", "relative_intensity": 74, "raman_active": true, "kinetic_energy": "Al 52%, O 43%"}, {"frequency_cm-1": 533, "symmetry": "A1 (∥ c)", "relative_intensity": 11, "raman_active": true, "kinetic_energy": "O 67%, N 18%"}, {"frequency_cm-1": 632, "symmetry": "A1 (∥ c)", "relative_intensity": 4, "raman_active": true, "kinetic_energy": "N 70%, O 28%"}, {"frequency_cm-1": 711, "symmetry": "E (⊥ c)", "relative_intensity": 22, "raman_active": true, "kinetic_energy": "O 84%, Al 16%", "motion": "stretches Al–O"}]}, "structure": {"cell": {"a": 3.711, "c": 12.541}, "sites": [["Nd", "2a", 0, 0, 0], ["Nd", "2a", 0, 0, 0.2881], ["Al", "2a", 0, 0, 0.6504], ["O", "2a", 0, 0, 0.4788], ["O", "4b", 0, 0.5, 0.1382], ["N", "2a", 0, 0, 0.811]], "relaxed_in": "r²SCAN", "starting_structure": "a measured one from the Crystallography Open Database"}, "ground_state": {"method": "r²SCAN", "program": "our DFT code", "energy_above_hull_meV_per_atom": 22, "magnetic_order_without_4f_moments": "none"}, "notes_on_the_results": {"notes": ["The Born charges, as means over directions and each element's atoms, are 4.00 for Nd, 3.06 for Al, −2.56 for O and −3.39 for N."]}, "run_times": {"this_property": ["Our DFT code, r²SCAN DFPT Γ-point phonons, permittivity and Born charges with their ground state (7 atoms, 243 k-points, 400-point k-mesh for the field's response in a reduced basis, 1,176-point k-mesh for the sum of the electric susceptibility): 2.2 min on 16 vCPUs (AMD EPYC)."]}}